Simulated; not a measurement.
{"formula": "Ba3Bi2TeO9", "space_group": "P-3c1", "property": "electronic permittivity and Born charges", "method": {"name": "HSE06 perturbation theory, with the ions held, on the structure from r²SCAN", "program": "dft", "known_error": "In our tests of HSE06 on 19 crystals without moments, the electronic permittivity was typically 2% from the measured one, and at worst 35% too low."}, "notes": ["Those differ slightly, which adds to the error of any difference between the runs, and can by itself fail a check.", "The indices and the reflectance, at normal incidence, hold well below the gap and above the vibrations, and the polarisability is by Clausius and Mossotti's relation. A single permittivity is a mean over directions, and the single index and the reflectance follow from the mean electronic permittivity. The principal indices are listed lowest first, and the birefringence is their spread.", "Tensors have x along a and y in the plane of a and b, and a Born tensor is that of the atom at its site's listed position, with a row for each direction of the field. An element's sites are numbered in the structure's order.", "The structure's stability wasn't tested in HSE06.", "The values leave out spin–orbit coupling.", "The remaining notes are on the crystal's structure and ground state.", "With spin–orbit coupling a gap in r²SCAN is usually too narrow, so it needn't be nearer the real one than the gap without."], "caution": "Some of these results are doubtful; see the notes after them.", "values": {"electronic_permittivity": 4.74, "refractive_index": 2.18, "principal_refractive_indices": [2.136, 2.196, 2.196], "birefringence": 0.061, "reflectance_below_the_gap": 0.137, "electronic_polarisability_Å3_per_formula_unit": 32.8, "electronic_permittivity_tensor": [[4.82, 0, 0], [0, 4.82, 0], [0, 0, 4.56]], "born_charges_e": [{"site": "Ba1", "mean": 2.67, "tensor": [[2.68, 0, 0], [0, 2.68, 0], [0, 0, 2.64]]}, {"site": "Ba2", "mean": 2.78, "tensor": [[2.86, 0.02, 0], [-0.02, 2.86, 0], [0, 0, 2.63]]}, {"site": "Bi", "mean": 4.87, "tensor": [[5.19, 0.37, 0], [-0.37, 5.19, 0], [0, 0, 4.24]]}, {"site": "Te", "mean": 6.06, "tensor": [[5.88, 0.58, 0], [-0.58, 5.88, 0], [0, 0, 6.44]]}, {"site": "O1", "mean": -2.8, "tensor": [[-1.63, 0, 0], [0, -4.35, 1.96], [0, 1.45, -2.43]]}, {"site": "O2", "mean": -2.6, "tensor": [[-2.02, 0.17, -0.15], [0.3, -3.21, 0.92], [-0.06, 1.05, -2.58]]}]}, "structure": {"cell": {"a": 6.212, "c": 14.819}, "sites": [["Ba", "2a", 0, 0, 0.25], ["Ba", "4d", "1/3", "2/3", 0.081], ["Bi", "4d", "1/3", "2/3", 0.3324], ["Te", "2b", 0, 0, 0], ["O", "6f", 0.4459, 0, 0.25], ["O", "12g", 0.0759, 0.2857, 0.9248]], "relaxed_in": "r²SCAN", "starting_structure": "a measured one from the Crystallography Open Database"}, "ground_state": {"method": "r²SCAN", "program": "dft", "energy_above_hull_meV_per_atom": 0, "magnetic_order": "none"}, "notes_on_the_results": {"notes": ["The field's k-mesh was a little too coarse. So HSE06's response is corrected by two thirds of the change that r²SCAN shows from that mesh to a converged one, since HSE06's electronic permittivity changed by about that share in our tests. Uncorrected, the mean electronic permittivity is 4.62.", "The remaining notes are on the crystal's structure and ground state.", "Without spin–orbit coupling, a wide gap in r²SCAN of an oxide of Bi is typically within about 10% of the measured edge of absorption."]}, "run_times": {"this_property": ["HSE06 single point (30 atoms, 9 k-points): 23 s on 16 vCPUs (AMD EPYC).", "HSE06 DFPT permittivity and Born charges with their ground state (30 atoms, 9 k-points): 6.0 min on 32 vCPUs (AMD EPYC).", "r²SCAN DFPT permittivity and Born charges with their ground state (30 atoms, 9 k-points): 60 s on 16 vCPUs (AMD EPYC).", "r²SCAN DFPT permittivity and Born charges with their ground state (30 atoms, 36 k-points, further k-points of its own for the field's response): 38 s on 16 vCPUs (AMD EPYC).", "Together these used 3.8 vCPU-hours."]}}